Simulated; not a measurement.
{"material": "amorphous SiO₂/largely crystalline HfO₂ with an oxide layer of 75% Ta and 25% Dy", "family": "dipole layers between amorphous silica and largely crystalline hafnia", "design": {"dopant": "Dy", "codopant": "Ta", "share": 75}, "added_cations_1e14_per_cm2": {"Dy": 1.81, "Ta": 5.44}, "method": "Learned potentials made this structure. NEP89 quenched the two films, and PET-MAD relaxed them, and then, with every mass set to 25 u, melted the middle of the stack at 5000 K, held it at 3200 K for 4.5 ps, cooled it to 1400 K in 9 ps and then to 100 K, and relaxed it. r²SCAN in our DFT code at 500 eV (PAW, Γ point, dipole correction) then relaxed it for up to 12 steps, towards 0.12 eV/Å. Atoms tagged 0 stayed where the potentials put them, and those tagged 2 moved as one body. The undoped stacks' and crystalline oxides' values were calculated beforehand in our DFT code, with the same PAW files. A threshold shift is the vacuum step of a blank, which is the same stack with a layer of HfO₂, less this stack's. The learned potential is poor for open 4f shells, so it melted Y in place of Dy, and only the DFT relaxation tells the two apart. There Dy is trivalent, with its 4f electrons held in the core, so their levels are left out of the gap.", "check_against_measurements": "This method missed its check: for six elements, differences between mean shifts were 0.32 V off, where 0.25 was allowed and predicting no change gives 0.44. That supports a large change's direction, and not its size. The other quantities are unchecked. Measured with Dy alone, in other stacks: about −0.25 V from a 1 nm cap, of which an unknown share reached the interface (Van Elshocht et al., Journal of Vacuum Science and Technology B 27, 209, 2009).", "limits": "There is no silicon channel, gate metal or fixed charge, and the layer was put at the interface by hand. The potentials have no explicit long-range electrostatics. PET-MAD's energies favour large dipoles more than r²SCAN's do, so it probably exaggerates differences between layers. The slab's free faces can set its gap. The melt's height is fixed by an assumed volume for each oxide, which the added thickness mostly repeats.", "note": "This is one small glass. Its step scatters from glass to glass by 0.6 to 1.2 V, depending on the layer, so only the mean of many is a prediction. A state's shares are as our DFT code divides it among the atoms, and another division would give other shares.", "caution": "Some of these results are doubtful; see the notes after them.", "zero_of_the_shifts": "The blank only adds HfO₂ to HfO₂, which should shift nothing, yet its vacuum step lies 0.26 ± 0.05 V from that of the stack with no layer, for an unknown cause. So the zero of these shifts is unsure by about that much, and those from the blank were mostly more negative than the measured ones. This layer's mean shift is negative from the blank and positive from the stack with no layer, so the calculation doesn't show which way it moves a threshold.", "threshold_shift_of_all_cells_V": {"mean": -0.129, "standard_error": 0.079, "cells": 127, "mean_from_the_stack_with_no_layer": 0.136}, "r2SCAN": {"vacuum_step_hafnia_less_silica_eV": -1.869, "slab_gap_eV": 3.223, "highest_filled_state_shares": {"O": 0.95, "Si": 0.03, "Hf": 0.0, "Dy": 0.01, "Ta": 0.01}, "lowest_empty_state_shares": {"O": 0.34, "Si": 0.0, "Hf": 0.06, "Dy": 0.0, "Ta": 0.59}, "threshold_shift_V": 0.503, "largest_force_left_eV_per_angstrom": 0.096, "dopants": {"Dy": {"effective_coordination_number": 6.36, "oxygen_bond_angstrom": 2.313, "share_of_its_oxygens_on_Si": 0.43, "share_of_its_oxygens_on_Hf": 0.64}, "Ta": {"effective_coordination_number": 4.86, "oxygen_bond_angstrom": 1.931, "share_of_its_oxygens_on_Si": 0.25, "share_of_its_oxygens_on_Hf": 0.64}}, "Si_O_Si_bridges": 41, "oxygens_on_one_Si": 14, "O_O_bonds": 0}, "structure_from_the_learned_potentials": {"cell_angstrom": [10.5, 10.5, 30.0], "elements": "O O O O O Si Si O Si Si Si Si O O O O O O Si O O O Si O Si Si O Si Si O O O O O O Si O O O O Si O O O O Si Si Si O O O Si Si Si O O O O O O O Si O O O Si O O Si Si O O Hf O O O Hf Hf O O O O Hf O O Hf O O Hf O Hf O O O Hf O O O O O Hf Hf O O O O O O O Hf O O O O O O O Hf Hf Hf Hf O O O O O Hf O O Hf Hf O O Hf Hf O O Hf Hf O Hf Hf O O O O O O O Dy Ta O O Ta O Ta Ta O O O O O O O Ta O Dy Ta O O", "tags": "00011101110100101100001110110011101000110001010010101100001001111000111112211211212111211122221112222112222221121112112221112222221211211211122111111111111111111111111111", "positions_angstrom": [[0.65, 7.372, 8.836], [7.923, 1.244, 9.064], [8.606, 9.774, 6.051], [7.741, 9.529, 15.615], [2.873, 0.58, 11.107], [7.668, 7.025, 10.226], [7.054, 9.508, 6.494], [6.551, 7.849, 11.086], [8.155, 2.812, 9.397], [6.415, 8.391, 12.626], [3.577, 5.791, 7.426], [8.714, 9.244, 14.289], [9.646, 9.429, 8.359], [1.666, 3.479, 5.499], [9.046, 7.839, 10.355], [0.365, 2.667, 7.597], [0.71, 5.915, 12.976], [1.889, 4.11, 14.251], [6.63, 6.561, 7.229], [2.725, 1.775, 7.121], [2.504, 6.864, 6.827], [7.392, 6.573, 8.674], [1.648, 4.681, 12.677], [2.866, 5.042, 11.627], [6.508, 4.558, 11.11], [6.426, 0.661, 8.802], [5.325, 0.657, 9.985], [10.185, 2.621, 11.612], [10.016, 9.482, 6.791], [9.395, 3.806, 5.727], [9.508, 3.048, 10.214], [7.752, 5.586, 10.965], [7.807, 9.185, 12.965], [0.58, 0.2, 6.608], [2.358, 10.131, 13.617], [1.262, 1.297, 7.611], [8.175, 3.65, 8.04], [7.003, 2.709, 5.8], [6.871, 3.209, 10.304], [5.138, 5.143, 10.469], [0.353, 3.848, 6.451], [1.536, 0.612, 9.039], [5.041, 6.431, 7.518], [4.804, 1.631, 12.277], [3.737, 4.37, 6.68], [6.015, 6.521, 15.181], [5.783, 1.675, 6.11], [3.136, 2.977, 6.115], [6.536, 4.22, 12.704], [4.432, 2.27, 5.382], [0.205, 1.092, 11.439], [7.929, 3.869, 6.453], [3.587, 4.641, 10.231], [1.346, 0.278, 10.608], [6.676, 9.743, 8.067], [6.801, 7.912, 6.324], [5.627, 1.62, 7.744], [6.175, 0.134, 5.668], [6.473, 7.181, 13.761], [0.434, 5.36, 7.067], [0.163, 8.031, 6.374], [10.276, 8.505, 9.564], [0.757, 9.266, 10.612], [3.72, 2.978, 10.113], [3.389, 2.351, 17.146], [0.928, 6.899, 7.28], [2.892, 5.455, 8.858], [7.207, 5.324, 6.342], [4.198, 1.54, 10.785], [3.104, 7.165, 16.038], [1.019, 3.434, 11.857], [9.519, 1.306, 16.949], [10.203, 2.741, 18.278], [1.521, 0.173, 22.605], [10.266, 8.278, 24.615], [6.714, 6.524, 20.95], [0.927, 9.667, 14.937], [3.269, 1.59, 23.088], [5.204, 3.767, 19.112], [1.375, 1.941, 19.139], [6.77, 0.22, 24.56], [10.312, 1.126, 21.075], [10.267, 6.838, 23.091], [6.735, 1.21, 17.358], [9.786, 6.662, 17.112], [8.589, 5.256, 20.486], [5.017, 7.953, 22.801], [3.36, 9.298, 20.866], [1.618, 0.221, 20.398], [4.951, 6.723, 19.051], [5.018, 9.426, 24.19], [8.529, 5.424, 22.605], [3.268, 0.22, 24.561], [8.515, 7.95, 22.803], [3.361, 2.599, 19.153], [6.912, 9.291, 20.714], [3.561, 8.297, 17.115], [6.764, 8.279, 24.618], [5.018, 2.704, 22.798], [6.769, 5.469, 24.56], [5.018, 4.176, 24.188], [1.382, 5.654, 20.43], [7.45, 2.23, 14.836], [10.271, 5.469, 24.565], [3.268, 5.471, 24.563], [3.269, 8.28, 24.616], [8.529, 0.173, 22.605], [1.52, 5.423, 22.606], [10.27, 0.218, 24.563], [6.747, 7.845, 19.276], [8.49, 8.87, 18.706], [8.518, 2.702, 22.803], [3.228, 6.627, 20.919], [0.728, 3.502, 16.807], [5.033, 1.326, 19.055], [1.517, 7.951, 22.804], [8.564, 1.532, 19.276], [8.102, 5.463, 16.894], [3.266, 6.841, 23.09], [6.766, 6.84, 23.091], [1.518, 9.426, 24.19], [9.585, 0.134, 14.418], [3.323, 1.443, 20.926], [5.118, 9.324, 12.733], [5.023, 0.177, 22.605], [10.27, 3.029, 24.612], [8.518, 9.424, 24.19], [6.766, 3.03, 24.614], [1.521, 2.701, 22.801], [1.52, 4.175, 24.19], [8.764, 10.415, 20.449], [3.27, 3.029, 24.615], [6.672, 1.359, 20.896], [4.887, 5.321, 20.43], [6.767, 1.592, 23.089], [1.406, 7.221, 19.047], [7.983, 6.214, 18.846], [8.522, 4.175, 24.19], [5.086, 10.417, 20.563], [6.776, 6.998, 16.572], [3.329, 8.143, 19.176], [10.27, 1.588, 23.088], [5.019, 5.426, 22.604], [10.329, 4.351, 19.726], [2.287, 5.907, 16.573], [6.631, 4.966, 15.257], [2.93, 4.313, 20.092], [9.091, 4.804, 15.109], [7.239, 3.816, 20.492], [0.576, 6.05, 15.124], [6.795, 2.446, 19.195], [9.108, 3.006, 12.802], [0.414, 9.22, 16.983], [2.208, 2.661, 15.626], [2.651, 10.128, 18.685], [10.276, 8.166, 18.257], [4.098, 0.316, 13.55], [3.491, 1.991, 14.459], [4.431, 6.656, 15.237], [0.053, 9.398, 19.923], [9.892, 8.165, 14.506], [5.232, 9.214, 18.848], [10.157, 6.587, 21.003], [1.391, 1.021, 15.68], [7.859, 3.816, 13.997], [2.007, 7.906, 15.062], [4.375, 0.059, 17.189], [8.019, 0.863, 16.056], [8.102, 3.668, 17.915], [4.938, 10.435, 15.155]]}, "structure_after_r2SCAN": {"cell_angstrom": [10.5, 10.5, 30.0], "elements": "O O O O O Si Si O Si Si Si Si O O O O O O Si O O O Si O Si Si O Si Si O O O O O O Si O O O O Si O O O O Si Si Si O O O Si Si Si O O O O O O O Si O O O Si O O Si Si O O Hf O O O Hf Hf O O O O Hf O O Hf O O Hf O Hf O O O Hf O O O O O Hf Hf O O O O O O O Hf O O O O O O O Hf Hf Hf Hf O O O O O Hf O O Hf Hf O O Hf Hf O O Hf Hf O Hf Hf O O O O O O O Dy Ta O O Ta O Ta Ta O O O O O O O Ta O Dy Ta O O", "tags": "00011101110100101100001110110011101000110001010010101100001001111000111112211211212111211122221112222112222221121112112221112222221211211211122111111111111111111111111111", "positions_angstrom": [[0.65, 7.372, 8.836], [7.923, 1.244, 9.064], [8.606, 9.774, 6.051], [7.638, 9.592, 15.459], [2.886, 0.633, 11.099], [7.659, 7.056, 10.204], [7.054, 9.508, 6.494], [6.491, 7.894, 10.968], [8.152, 2.81, 9.382], [6.305, 8.491, 12.477], [3.577, 5.791, 7.426], [8.591, 9.352, 14.113], [9.646, 9.429, 8.359], [1.666, 3.479, 5.499], [9.042, 7.853, 10.357], [0.365, 2.667, 7.597], [0.65, 6.029, 12.788], [1.802, 4.274, 14.136], [6.63, 6.561, 7.229], [2.725, 1.775, 7.121], [2.504, 6.864, 6.827], [7.392, 6.573, 8.674], [1.608, 4.799, 12.549], [2.902, 5.096, 11.59], [6.489, 4.596, 11.046], [6.426, 0.661, 8.802], [5.314, 0.659, 9.967], [10.191, 2.673, 11.567], [10.016, 9.482, 6.791], [9.395, 3.806, 5.727], [9.521, 3.047, 10.16], [7.738, 5.628, 10.975], [7.669, 9.337, 12.798], [0.58, 0.2, 6.608], [2.268, 10.205, 13.488], [1.262, 1.297, 7.611], [8.175, 3.65, 8.04], [7.003, 2.709, 5.8], [6.876, 3.233, 10.282], [5.143, 5.174, 10.374], [0.353, 3.848, 6.451], [1.536, 0.612, 9.039], [5.041, 6.431, 7.518], [4.828, 1.737, 12.194], [3.737, 4.37, 6.68], [5.9, 6.647, 15.03], [5.783, 1.675, 6.11], [3.136, 2.977, 6.115], [6.425, 4.269, 12.632], [4.432, 2.27, 5.382], [0.231, 1.142, 11.452], [7.929, 3.869, 6.453], [3.593, 4.674, 10.19], [1.345, 0.302, 10.609], [6.676, 9.743, 8.067], [6.801, 7.912, 6.324], [5.627, 1.62, 7.744], [6.175, 0.134, 5.668], [6.39, 7.306, 13.627], [0.434, 5.36, 7.067], [0.163, 8.031, 6.374], [10.279, 8.511, 9.566], [0.747, 9.294, 10.619], [3.708, 3.014, 10.047], [3.266, 2.459, 16.928], [0.928, 6.899, 7.28], [2.892, 5.455, 8.858], [7.207, 5.324, 6.342], [4.204, 1.596, 10.716], [2.989, 7.299, 15.842], [1.012, 3.521, 11.757], [9.386, 1.41, 16.789], [10.073, 2.881, 18.083], [1.391, 0.324, 22.358], [10.135, 8.429, 24.368], [6.586, 6.696, 20.704], [0.799, 9.771, 14.744], [3.138, 1.741, 22.842], [5.056, 3.928, 18.85], [1.25, 2.087, 18.92], [6.64, 0.371, 24.313], [10.18, 1.29, 20.83], [10.136, 6.989, 22.845], [6.614, 1.358, 17.178], [9.685, 6.816, 16.888], [8.459, 5.4, 20.253], [4.887, 8.104, 22.554], [3.229, 9.446, 20.622], [1.485, 0.367, 20.156], [4.831, 6.879, 18.807], [4.888, 9.577, 23.943], [8.398, 5.576, 22.359], [3.137, 0.372, 24.314], [8.384, 8.102, 22.557], [3.222, 2.76, 18.934], [6.777, 9.46, 20.471], [3.439, 8.475, 16.876], [6.634, 8.43, 24.371], [4.887, 2.855, 22.551], [6.639, 5.62, 24.314], [4.888, 4.327, 23.942], [1.258, 5.811, 20.191], [7.368, 2.344, 14.709], [10.14, 5.62, 24.318], [3.138, 5.622, 24.316], [3.138, 8.432, 24.369], [8.399, 0.324, 22.359], [1.39, 5.574, 22.359], [10.14, 0.37, 24.316], [6.623, 8.018, 19.023], [8.363, 9.064, 18.468], [8.388, 2.853, 22.556], [3.11, 6.779, 20.676], [0.587, 3.63, 16.609], [4.89, 1.49, 18.828], [1.387, 8.102, 22.558], [8.423, 1.716, 19.082], [7.992, 5.623, 16.704], [3.136, 6.992, 22.844], [6.635, 6.991, 22.845], [1.388, 9.577, 23.944], [9.444, 0.25, 14.253], [3.194, 1.6, 20.691], [4.984, 9.387, 12.56], [4.892, 0.328, 22.358], [10.14, 3.18, 24.366], [8.388, 9.576, 23.944], [6.636, 3.181, 24.367], [1.39, 2.852, 22.554], [1.39, 4.326, 23.943], [8.634, 10.573, 20.21], [3.14, 3.18, 24.368], [6.53, 1.525, 20.661], [4.775, 5.478, 20.176], [6.637, 1.743, 22.843], [1.278, 7.392, 18.833], [7.915, 6.414, 18.636], [8.391, 4.326, 23.943], [4.947, 10.572, 20.322], [6.631, 7.143, 16.431], [3.206, 8.291, 18.93], [10.139, 1.739, 22.842], [4.889, 5.577, 22.357], [10.201, 4.503, 19.504], [2.193, 6.053, 16.43], [6.546, 5.11, 15.113], [2.801, 4.474, 19.859], [9.005, 4.935, 14.968], [7.05, 4.011, 20.275], [0.48, 6.161, 14.946], [6.646, 2.611, 18.974], [9.098, 3.093, 12.728], [0.307, 9.347, 16.787], [2.066, 2.766, 15.44], [2.519, 10.287, 18.453], [10.136, 8.301, 18.05], [4.009, 0.412, 13.376], [3.303, 2.081, 14.237], [4.315, 6.781, 15.048], [-0.078, 9.555, 19.706], [9.778, 8.275, 14.291], [5.098, 9.381, 18.611], [10.027, 6.739, 20.761], [1.223, 1.14, 15.48], [7.802, 3.912, 13.868], [1.871, 7.999, 14.869], [4.237, 0.228, 16.977], [7.899, 0.937, 15.892], [7.965, 3.842, 17.731], [4.9, 10.601, 14.959]]}, "notes_on_the_results": {"known_limit": "Where our DFT code holds a lanthanide's 4f shell in the core, it uses pslibrary's PAW files with an added f projector. That projector was set by agreement with VASP, so a repeat in VASP isn't wholly independent. "}, "run_times": ["melt and quench of 2 cells with the learned potential PET-MAD, 64 runs (170 atoms): 2,599 to 6,915 s each on 4 vCPUs (AMD EPYC, Intel Xeon).", "r²SCAN relaxation in our DFT code, 128 runs (170 atoms): 125 to 1,267 s each on 16 vCPUs (AMD EPYC, Intel Xeon).", "HSE06 single point in our DFT code, 4 runs (170 atoms): 543 to 1,200 s each on 16 vCPUs (AMD EPYC, Intel Xeon)."]}